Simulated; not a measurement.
{"formula": "BiMnGaO5", "space_group": "Pbam", "property": "orbital make-up of the electronic states", "method": {"name": "r²SCAN+U (U = 1.7 eV on Mn), with Löwdin's projections of the states", "program": "our DFT code", "known_error": "In our tests on eleven compounds of Cr to Ni, VASP's U, which acts on other orbitals than our DFT code's, gave the d states 1 to 9 points more of the valence edge, in one made the lowest empty state another band's, and moved the d states' centre up by up to 0.4 eV and the anion's p down by up to 0.6 in the five where those were compared, while another choice of orbitals often changes a share by 10 to 60% of itself."}, "notes": ["Our DFT code projects the states on free atoms' orbitals, made orthogonal by Löwdin's method, and our own script averages over energy, so counts and shares are approximate.", "A shell's centre is the mean energy of the middle 80% of its filled states, over all its element's atoms, and its marks are the means around their 10% and 90% points. Its count includes its share of the bonds, so a formally empty shell has one too.", "What a shell has below the lowest energy that is counted, as in the 2s bands of N, O and F, is left out, so its count can be short.", "Energies are from the valence-band top, and states are counted down to −12 eV, or −17 for Bi 6s and Ga 4s. A shell may have gaps between its marks, so its centre is a mean and needn't be a level. Weight in a distant band can pull a mark far out, and the centre too.", "The U lowers the filled states of the shell that it acts on and raises the empty ones, so these figures depend on its size.", "The shares of the highest filled and the lowest empty state are means over any states that are degenerate with them. Those within 0.3 eV can differ, since a flatter band nearby can outweigh that state.", "The rest of the states lies in shells that aren't named, such as most elements' outer s, or in no orbital, as between the atoms. Most metals' empty p shells aren't projected on, so their neighbours' counts and shares take in part of that weight.", "These states are calculated without spin–orbit coupling, which would split Bi 6p.", "The remaining notes are on the crystal's structure and ground state.", "In our tests on oxides, the gap in r²SCAN with a U missed measured ones by 0.5 eV on average, and was about as often too wide as too narrow.", "r²SCAN+U can choose the wrong magnetic order, or give one to a crystal that really has none."], "caution": "The crystal's structure or ground state is in some doubt; see the notes after the results.", "structure": {"cell": {"a": 7.479, "b": 8.577, "c": 5.746}, "sites": [["Bi", "4g", 0.1451, 0.3355, 0], ["Mn", "4e", 0, 0, 0.2549], ["Ga", "4h", 0.1121, 0.6455, 0.5], ["O", "4f", 0, 0.5, 0.2824], ["O", "4g", 0.1547, 0.0531, 0], ["O", "4h", 0.1491, 0.0712, 0.5], ["O", "8i", 0.1079, 0.7988, 0.2531]], "relaxed_in": "r²SCAN+U (U = 1.7 eV on Mn)", "starting_structure": "a guess, made by putting other elements into another crystal's structure, and relaxing or resizing it with learned potentials"}, "values": {"filled_shells": {"Bi 6s": {"electrons_per_atom": 1.8, "centre_eV": -8.22, "lower_mark_eV": -10.2, "upper_mark_eV": -0.6}, "Bi 6p": {"electrons_per_atom": 1.2, "centre_eV": -4.24, "lower_mark_eV": -6.2, "upper_mark_eV": -2.2}, "Mn 3d": {"electrons_per_atom": 4.8, "centre_eV": -4.67, "lower_mark_eV": -6.6, "upper_mark_eV": -2.1}, "Ga 4s": {"electrons_per_atom": 0.5, "centre_eV": -6.43, "lower_mark_eV": -7.6, "upper_mark_eV": -3.9}, "Ga 4p": {"electrons_per_atom": 0.7, "centre_eV": -4.42, "lower_mark_eV": -6.4, "upper_mark_eV": -2.3}, "O 2p": {"electrons_per_atom": 5.0, "centre_eV": -3.38, "lower_mark_eV": -6.2, "upper_mark_eV": -1.2}}, "shares_within_0.3_eV_of_the_valence_band_top_percent": {"O 2p": 71, "Bi 6s": 18, "Mn 3d": 8, "Bi 6p": 1, "the rest": 2}, "shares_within_0.3_eV_of_the_conduction_band_bottom_percent": {"Mn 3d": 54, "O 2p": 33, "Bi 6p": 2, "Ga 4s": 1, "Ga 4p": 1, "the rest": 8}, "shares_of_the_highest_filled_state_percent": {"O 2p": 70, "Bi 6s": 19, "Mn 3d": 8, "Bi 6p": 1, "the rest": 2}, "shares_of_the_lowest_empty_state_percent": {"Mn 3d": 54, "O 2p": 21, "Bi 6p": 6, "Ga 4s": 5, "Ga 4p": 1, "the rest": 13}}, "ground_state": {"method": "r²SCAN+U", "program": "our DFT code", "energy_above_hull_meV_per_atom": 0, "magnetic_order": "antiferromagnetic"}, "notes_on_the_results": {"notes": ["The remaining notes are on the crystal's structure and ground state.", "In rougher runs, whose k-points may differ, another magnetic order has nearly the lowest one's energy, and a gap in r²SCAN+U that is about 0.3 eV narrower."]}, "run_times": {"this_property": ["Our DFT code, r²SCAN+U single point with density of states (32 atoms, 60 k-points, 560-point k-mesh for the density of states, spin-polarised): 6.5 min on 16 vCPUs (AMD EPYC)."]}}